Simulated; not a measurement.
{"formula": "ScPd7P2", "space_group": "I4/mmm", "property": "Bader charges", "method": {"name": "r²SCAN, with Bader's analysis of the density", "program": "our DFT code", "known_error": "In our tests on over 100 crystals, our DFT code's and VASP's mean charges of an element differed by 0.01 e in the median, and by about 0.3 e at most, in perchlorates, where our DFT code's match a calculation with all the electrons."}, "notes": ["Sites are numbered by element in the order of the structure's list, and are given only where an element's atoms differ by 0.05 e or more.", "A Bader charge is not an oxidation state: in a salt it's usually smaller, and in an alloy it also counts how the atoms share the space.", "Our own script averages the atoms' charges, and gives any maximum of the density on a bond between two like atoms of a non-metal or metalloid to those atoms.", "Electrons between the atoms, as in an electride, count as an atom's unless the density has a maximum there."], "values": {"mean_charges_e": {"Sc": 1.68, "Pd": -0.24, "P": 0.01}, "charges_of_unlike_sites_e": {"Pd1": -0.57, "Pd2": 0.04, "Pd3": -0.3}, "mean_basin_volumes_Å3": {"Sc": 10.0, "Pd": 16.8, "P": 12.9}}, "structure": {"cell": {"a": 3.972, "c": 19.484}, "sites": [["Sc", "2a", 0, 0, 0], ["Pd", "2b", 0, 0, 0.5], ["Pd", "4d", 0, 0.5, 0.25], ["Pd", "8g", 0, 0.5, 0.1048], ["P", "4e", 0, 0, 0.3266]], "relaxed_in": "r²SCAN", "starting_structure": "a calculated one from the Alexandria database"}, "ground_state": {"method": "r²SCAN", "program": "our DFT code", "energy_above_hull_meV_per_atom": 30, "magnetic_order": "none"}, "run_times": {"this_property": ["Our DFT code, r²SCAN single point with Bader charges (10 atoms, 675 k-points): 31 s on 4 vCPUs (AMD EPYC)."]}}